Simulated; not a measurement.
{"series": "dissociative adsorption, as the crystal changes (reaction: H₂(g) → H* + H*; face: (001)-c(4×4)β; cover of the other sites: none; at the two atoms of one dimer (bare As and bare As))", "what_changes": "the crystal", "about": "These values are gathered from the members' own records, and the series may have further members that aren't given here. A pair of members is compared in the methods that have both. The methods disagree on it if two put it in opposite orders, each by more than any stated margin, and it's otherwise too close to tell if one is within that margin. Signs are counted likewise. A percentage is null where the mean size is within the margin. Agreement between methods doesn't show that they're right.", "quantities": [{"quantity": "the barrier from the lowest earlier minimum on the surface to the saddle, in eV", "methods_and_checks": ["Plane-wave PAW DFT on slabs in the DFT code, with no zero-point terms. A learned potential proposed the structures, r²SCAN+rVV10 converged them, and any other method is a single point on those. This sort of step missed our check against measurements. Against 3 measured activation energies of hydrides' and HCl's sticking on Si(001) and Ge(001), with zero-point terms added and the lowest of our mechanisms for each, r²SCAN+rVV10 was off by 0.33 eV on average (98% of their mean size), and too low in each. On the same structures the error was 0.26 eV (77%) in HSE06-D3(BJ), 0.21 eV (62%) in rev-vdW-DF2, 0.19 eV (57%) in RPBE. An apparent activation energy of sticking is only a rough measure of the saddle's energy from the gas. RPBE has no dispersion term, so can put a state that dispersion binds, as it does a large adsorbed molecule, far too high. The methods' agreement is therefore also counted without it."], "members": [{"member": "AlAs", "note": "Its own record lists a doubt. ", "r²SCAN+rVV10": 2.09, "HSE06-D3(BJ)": 2.16, "rev-vdW-DF2": 2.07, "RPBE": 2.2}, {"member": "GaAs", "note": "Its own record lists a doubt. ", "r²SCAN+rVV10": 2.12, "HSE06-D3(BJ)": 2.18, "rev-vdW-DF2": 2.09, "RPBE": 2.22}], "agreement": {"margin": 0.03, "all methods but RPBE": {"on_each_member's_sign": {"agree": 2, "disagree": 0}, "on_each_pair's_order": {"agree": 0, "disagree": 0, "too_close_to_tell": 1}}, "all methods": {"on_each_member's_sign": {"agree": 2, "disagree": 0}, "on_each_pair's_order": {"agree": 0, "disagree": 0, "too_close_to_tell": 1}}, "HSE06-D3(BJ) against r²SCAN+rVV10": {"on_each_member's_sign": {"agree": 2, "disagree": 0}, "on_each_pair's_order": {"agree": 0, "disagree": 0, "too_close_to_tell": 1}, "mean_difference": 0.065, "mean_absolute_difference_as_percent_of_the_mean_size": 3.1, "mean_absolute_difference_in_changes_between_members_as_percent_of_their_mean_size": 33.3}, "rev-vdW-DF2 against r²SCAN+rVV10": {"on_each_member's_sign": {"agree": 2, "disagree": 0}, "on_each_pair's_order": {"agree": 0, "disagree": 0, "too_close_to_tell": 1}, "mean_difference": -0.025, "mean_absolute_difference_as_percent_of_the_mean_size": 1.2, "mean_absolute_difference_in_changes_between_members_as_percent_of_their_mean_size": 33.3}, "RPBE against r²SCAN+rVV10": {"on_each_member's_sign": {"agree": 2, "disagree": 0}, "on_each_pair's_order": {"agree": 0, "disagree": 0, "too_close_to_tell": 1}, "mean_difference": 0.105, "mean_absolute_difference_as_percent_of_the_mean_size": 5.0, "mean_absolute_difference_in_changes_between_members_as_percent_of_their_mean_size": 33.3}}}, {"quantity": "the largest rise on the whole way from the reactants to the products, any desorption included, in eV", "methods_and_checks": ["Plane-wave PAW DFT on slabs in the DFT code, with no zero-point terms. A learned potential proposed the structures, r²SCAN+rVV10 converged them, and any other method is a single point on those. This sort of step missed our check against measurements. Against 3 measured activation energies of hydrides' and HCl's sticking on Si(001) and Ge(001), with zero-point terms added and the lowest of our mechanisms for each, r²SCAN+rVV10 was off by 0.33 eV on average (98% of their mean size), and too low in each. On the same structures the error was 0.26 eV (77%) in HSE06-D3(BJ), 0.21 eV (62%) in rev-vdW-DF2, 0.19 eV (57%) in RPBE. An apparent activation energy of sticking is only a rough measure of the saddle's energy from the gas. RPBE has no dispersion term, so can put a state that dispersion binds, as it does a large adsorbed molecule, far too high. The methods' agreement is therefore also counted without it."], "members": [{"member": "AlAs", "note": "Its own record lists a doubt. ", "r²SCAN+rVV10": 2.09, "HSE06-D3(BJ)": 2.16, "rev-vdW-DF2": 2.07, "RPBE": 2.2}, {"member": "GaAs", "note": "Its own record lists a doubt. ", "r²SCAN+rVV10": 2.12, "HSE06-D3(BJ)": 2.18, "rev-vdW-DF2": 2.09, "RPBE": 2.26}], "agreement": {"margin": 0.03, "all methods but RPBE": {"on_each_member's_sign": {"agree": 2, "disagree": 0}, "on_each_pair's_order": {"agree": 0, "disagree": 0, "too_close_to_tell": 1}}, "all methods": {"on_each_member's_sign": {"agree": 2, "disagree": 0}, "on_each_pair's_order": {"agree": 0, "disagree": 0, "too_close_to_tell": 1}}, "HSE06-D3(BJ) against r²SCAN+rVV10": {"on_each_member's_sign": {"agree": 2, "disagree": 0}, "on_each_pair's_order": {"agree": 0, "disagree": 0, "too_close_to_tell": 1}, "mean_difference": 0.065, "mean_absolute_difference_as_percent_of_the_mean_size": 3.1, "mean_absolute_difference_in_changes_between_members_as_percent_of_their_mean_size": 33.3}, "rev-vdW-DF2 against r²SCAN+rVV10": {"on_each_member's_sign": {"agree": 2, "disagree": 0}, "on_each_pair's_order": {"agree": 0, "disagree": 0, "too_close_to_tell": 1}, "mean_difference": -0.025, "mean_absolute_difference_as_percent_of_the_mean_size": 1.2, "mean_absolute_difference_in_changes_between_members_as_percent_of_their_mean_size": 33.3}, "RPBE against r²SCAN+rVV10": {"on_each_member's_sign": {"agree": 2, "disagree": 0}, "on_each_pair's_order": {"agree": 0, "disagree": 0, "too_close_to_tell": 1}, "mean_difference": 0.125, "mean_absolute_difference_as_percent_of_the_mean_size": 5.9, "mean_absolute_difference_in_changes_between_members_as_percent_of_their_mean_size": 100.0}}}, {"quantity": "the saddle's energy from the gas, in eV", "methods_and_checks": ["Plane-wave PAW DFT on slabs in the DFT code, with no zero-point terms. A learned potential proposed the structures, r²SCAN+rVV10 converged them, and any other method is a single point on those. This sort of step missed our check against measurements. Against 3 measured activation energies of hydrides' and HCl's sticking on Si(001) and Ge(001), with zero-point terms added and the lowest of our mechanisms for each, r²SCAN+rVV10 was off by 0.33 eV on average (98% of their mean size), and too low in each. On the same structures the error was 0.26 eV (77%) in HSE06-D3(BJ), 0.21 eV (62%) in rev-vdW-DF2, 0.19 eV (57%) in RPBE. An apparent activation energy of sticking is only a rough measure of the saddle's energy from the gas. RPBE has no dispersion term, so can put a state that dispersion binds, as it does a large adsorbed molecule, far too high. The methods' agreement is therefore also counted without it."], "members": [{"member": "AlAs", "note": "Its own record lists a doubt. ", "r²SCAN+rVV10": 2.06, "HSE06-D3(BJ)": 2.1, "rev-vdW-DF2": 2.04, "RPBE": 2.23}, {"member": "GaAs", "note": "Its own record lists a doubt. ", "r²SCAN+rVV10": 2.09, "HSE06-D3(BJ)": 2.12, "rev-vdW-DF2": 2.06, "RPBE": 2.26}], "agreement": {"margin": 0.03, "all methods but RPBE": {"on_each_member's_sign": {"agree": 2, "disagree": 0}, "on_each_pair's_order": {"agree": 0, "disagree": 0, "too_close_to_tell": 1}}, "all methods": {"on_each_member's_sign": {"agree": 2, "disagree": 0}, "on_each_pair's_order": {"agree": 0, "disagree": 0, "too_close_to_tell": 1}}, "HSE06-D3(BJ) against r²SCAN+rVV10": {"on_each_member's_sign": {"agree": 2, "disagree": 0}, "on_each_pair's_order": {"agree": 0, "disagree": 0, "too_close_to_tell": 1}, "mean_difference": 0.035, "mean_absolute_difference_as_percent_of_the_mean_size": 1.7, "mean_absolute_difference_in_changes_between_members_as_percent_of_their_mean_size": null}, "rev-vdW-DF2 against r²SCAN+rVV10": {"on_each_member's_sign": {"agree": 2, "disagree": 0}, "on_each_pair's_order": {"agree": 0, "disagree": 0, "too_close_to_tell": 1}, "mean_difference": -0.025, "mean_absolute_difference_as_percent_of_the_mean_size": 1.2, "mean_absolute_difference_in_changes_between_members_as_percent_of_their_mean_size": null}, "RPBE against r²SCAN+rVV10": {"on_each_member's_sign": {"agree": 2, "disagree": 0}, "on_each_pair's_order": {"agree": 0, "disagree": 0, "too_close_to_tell": 1}, "mean_difference": 0.17, "mean_absolute_difference_as_percent_of_the_mean_size": 8.2, "mean_absolute_difference_in_changes_between_members_as_percent_of_their_mean_size": null}}}, {"quantity": "the adsorption energy, in eV", "methods_and_checks": ["Plane-wave PAW DFT on slabs in the DFT code, with no zero-point terms. A learned potential proposed the structures, r²SCAN+rVV10 converged them, and any other method is a single point on those. This sort of step missed our check against measurements. Against 3 measured activation energies of hydrides' and HCl's sticking on Si(001) and Ge(001), with zero-point terms added and the lowest of our mechanisms for each, r²SCAN+rVV10 was off by 0.33 eV on average (98% of their mean size), and too low in each. On the same structures the error was 0.26 eV (77%) in HSE06-D3(BJ), 0.21 eV (62%) in rev-vdW-DF2, 0.19 eV (57%) in RPBE. An apparent activation energy of sticking is only a rough measure of the saddle's energy from the gas. RPBE has no dispersion term, so can put a state that dispersion binds, as it does a large adsorbed molecule, far too high. The methods' agreement is therefore also counted without it."], "members": [{"member": "AlAs", "note": "Its own record lists a doubt. ", "r²SCAN+rVV10": -0.03, "HSE06-D3(BJ)": -0.06, "rev-vdW-DF2": -0.03, "RPBE": 0.03}, {"member": "GaAs", "note": "Its own record lists a doubt. ", "r²SCAN+rVV10": -0.03, "HSE06-D3(BJ)": -0.06, "rev-vdW-DF2": -0.03, "RPBE": 0.03}], "agreement": {"margin": 0.03, "all methods but RPBE": {"on_each_member's_sign": {"agree": 0, "disagree": 0, "too_close_to_tell": 2}, "on_each_pair's_order": {"agree": 0, "disagree": 0, "too_close_to_tell": 1}}, "all methods": {"on_each_member's_sign": {"agree": 0, "disagree": 0, "too_close_to_tell": 2}, "on_each_pair's_order": {"agree": 0, "disagree": 0, "too_close_to_tell": 1}}, "HSE06-D3(BJ) against r²SCAN+rVV10": {"on_each_member's_sign": {"agree": 0, "disagree": 0, "too_close_to_tell": 2}, "on_each_pair's_order": {"agree": 0, "disagree": 0, "too_close_to_tell": 1}, "mean_difference": -0.03, "mean_absolute_difference_as_percent_of_the_mean_size": null, "mean_absolute_difference_in_changes_between_members_as_percent_of_their_mean_size": null}, "rev-vdW-DF2 against r²SCAN+rVV10": {"on_each_member's_sign": {"agree": 0, "disagree": 0, "too_close_to_tell": 2}, "on_each_pair's_order": {"agree": 0, "disagree": 0, "too_close_to_tell": 1}, "mean_difference": 0.0, "mean_absolute_difference_as_percent_of_the_mean_size": null, "mean_absolute_difference_in_changes_between_members_as_percent_of_their_mean_size": null}, "RPBE against r²SCAN+rVV10": {"on_each_member's_sign": {"agree": 0, "disagree": 0, "too_close_to_tell": 2}, "on_each_pair's_order": {"agree": 0, "disagree": 0, "too_close_to_tell": 1}, "mean_difference": 0.06, "mean_absolute_difference_as_percent_of_the_mean_size": null, "mean_absolute_difference_in_changes_between_members_as_percent_of_their_mean_size": null}}}, {"quantity": "the reaction energy, in eV", "methods_and_checks": ["Plane-wave PAW DFT on slabs in the DFT code, with no zero-point terms. A learned potential proposed the structures, r²SCAN+rVV10 converged them, and any other method is a single point on those. This sort of step missed our check against measurements. Against 3 measured activation energies of hydrides' and HCl's sticking on Si(001) and Ge(001), with zero-point terms added and the lowest of our mechanisms for each, r²SCAN+rVV10 was off by 0.33 eV on average (98% of their mean size), and too low in each. On the same structures the error was 0.26 eV (77%) in HSE06-D3(BJ), 0.21 eV (62%) in rev-vdW-DF2, 0.19 eV (57%) in RPBE. An apparent activation energy of sticking is only a rough measure of the saddle's energy from the gas. RPBE has no dispersion term, so can put a state that dispersion binds, as it does a large adsorbed molecule, far too high. The methods' agreement is therefore also counted without it."], "members": [{"member": "AlAs", "note": "Its own record lists a doubt. ", "r²SCAN+rVV10": -0.15, "HSE06-D3(BJ)": -0.22, "rev-vdW-DF2": 0.01, "RPBE": 0.16}, {"member": "GaAs", "note": "Its own record lists a doubt. ", "r²SCAN+rVV10": -0.09, "HSE06-D3(BJ)": -0.16, "rev-vdW-DF2": 0.09, "RPBE": 0.25}], "agreement": {"margin": 0.03, "all methods but RPBE": {"on_each_member's_sign": {"agree": 0, "disagree": 1, "too_close_to_tell": 1}, "on_each_pair's_order": {"agree": 1, "disagree": 0}}, "all methods": {"on_each_member's_sign": {"agree": 0, "disagree": 2}, "on_each_pair's_order": {"agree": 1, "disagree": 0}}, "HSE06-D3(BJ) against r²SCAN+rVV10": {"on_each_member's_sign": {"agree": 2, "disagree": 0}, "on_each_pair's_order": {"agree": 1, "disagree": 0}, "mean_difference": -0.07, "mean_absolute_difference_as_percent_of_the_mean_size": 58.3, "mean_absolute_difference_in_changes_between_members_as_percent_of_their_mean_size": 0.0}, "rev-vdW-DF2 against r²SCAN+rVV10": {"on_each_member's_sign": {"agree": 0, "disagree": 1, "too_close_to_tell": 1}, "on_each_pair's_order": {"agree": 1, "disagree": 0}, "mean_difference": 0.17, "mean_absolute_difference_as_percent_of_the_mean_size": 141.7, "mean_absolute_difference_in_changes_between_members_as_percent_of_their_mean_size": 33.3}, "RPBE against r²SCAN+rVV10": {"on_each_member's_sign": {"agree": 0, "disagree": 2}, "on_each_pair's_order": {"agree": 1, "disagree": 0}, "mean_difference": 0.325, "mean_absolute_difference_as_percent_of_the_mean_size": 270.8, "mean_absolute_difference_in_changes_between_members_as_percent_of_their_mean_size": 50.0}}}]}